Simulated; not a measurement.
{"formula": "Ti3RhIr2", "space_group": "P4/mmm", "property": "plasma frequency and Fermi velocity", "method": {"name": "r²SCAN", "program": "The DFT code and BoltzTraP2 26.3.1", "known_error": "In our tests on 28 metals, its plasma frequencies missed the measured ones by 13% in the median and were mostly too high, most of all in the magnets Fe and FeSn, at 1.7 and 2.6 times the measured."}, "notes": ["BoltzTraP2 interpolated the bands from 1360 irreducible k-points. The sums over the Fermi surface are at 300 K, without spin–orbit coupling. The plasma frequency is Drude's, unscreened. All electrons are taken to have one mean free path λ, which isn't calculated. Correlations that make electrons heavier are left out."], "values": {"plasma_frequency_eV": 4.9, "rms_fermi_velocity_1e5_m_per_s": 3.93, "resistivity_times_mean_free_path_1e-16_ohm_m2": 9.04, "lowest_plasma_frequency_eV": 4.76, "highest_plasma_frequency_eV": 5.15, "resistivity_times_mean_free_path_along_best_axis_1e-16_ohm_m2": 8.76, "resistivity_times_mean_free_path_along_worst_axis_1e-16_ohm_m2": 9.18}, "structure": {"cell": {"a": 2.931, "c": 10.341}, "sites": [["Ti", "1a", 0, 0, 0], ["Ti", "2g", 0, 0, 0.3342], ["Rh", "1d", 0.5, 0.5, 0.5], ["Ir", "2h", 0.5, 0.5, 0.1669]], "relaxed_in": "r²SCAN", "starting_structure": "a calculated one from the Alexandria database"}, "ground_state": {"method": "r²SCAN", "program": "dft", "energy_above_hull_meV_per_atom": 26, "magnetic_order": "none"}, "notes_on_the_results": {"notes": ["The plasma frequency is 4.76 eV in the ab plane and 5.15 along c, with a root mean square of 4.90. On their own k-mesh, these sums have 0.88 states per eV and atom at the Fermi level.", "The resistivity times λ is 9.18 × 10⁻¹⁶ Ω m² in the ab plane and 8.76 along c, with a harmonic mean of 9.04."]}, "run_times": {"this_property": ["r²SCAN single point with band energies, 5 runs (6 atoms, 484 k-points): from 15 s (bands at 90 k-points) to 22 s (bands at 320 k-points) on 4 vCPUs (AMD EPYC), summing to 89 s.", "r²SCAN single point with band energies, 2 runs (6 atoms, 484 k-points): 8 s (bands at 540 k-points) and 25 s (bands at 1,360 k-points) on 16 vCPUs (Intel Xeon).", "BoltzTraP2, band interpolation and Boltzmann transport, 4 runs (6 atoms, 9 bands): from 6 s (540 irreducible k-points) to 16 s (1,360 irreducible k-points) on 4 vCPUs (AMD EPYC), summing to 38 s.", "Together these used 17 vCPU-minutes."]}}